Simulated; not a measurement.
{"material": "amorphous SiO₂/largely crystalline HfO₂ with an oxide layer of 75% Ac and 25% Pm", "family": "dipole layers between amorphous silica and largely crystalline hafnia", "design": {"dopant": "Ac", "codopant": "Pm", "share": 25}, "added_cations_1e14_per_cm2": {"Ac": 5.44, "Pm": 1.81}, "method": "Learned potentials made this structure. NEP89 quenched the two films, and PET-MAD relaxed them, and then, with every mass set to 25 u, melted the middle of the stack at 5000 K, held it at 3200 K for 4.5 ps, cooled it to 1400 K in 9 ps and then to 100 K, and relaxed it. r²SCAN in our DFT code at 500 eV (PAW, Γ point, dipole correction) then relaxed it for up to 12 steps, towards 0.12 eV/Å. Atoms tagged 0 stayed where the potentials put them, and those tagged 2 moved as one body. The undoped stacks' and crystalline oxides' values were calculated beforehand in our DFT code, with the same PAW files. A threshold shift is the vacuum step of a blank, which is the same stack with a layer of HfO₂, less this stack's. The learned potential is poor for open 4f shells, so it melted La in place of Pm, and only the DFT relaxation tells the two apart. There Pm is trivalent, with its 4f electrons held in the core, so their levels are left out of the gap.", "check_against_measurements": "This method missed its check: for six elements, differences between mean shifts were 0.32 V off, where 0.25 was allowed and predicting no change gives 0.44. That supports a large change's direction, and not its size. The other quantities are unchecked. No measured shift was compared for Ac. No measured shift was compared for Pm.", "limits": "There is no silicon channel, gate metal or fixed charge, and the layer was put at the interface by hand. The potentials have no explicit long-range electrostatics. PET-MAD's energies favour large dipoles more than r²SCAN's do, so it probably exaggerates differences between layers. The slab's free faces can set its gap. The melt's height is fixed by an assumed volume for each oxide, which the added thickness mostly repeats.", "note": "This is one small glass. Its step scatters from glass to glass by 0.6 to 1.2 V, depending on the layer, so only the mean of many is a prediction. A state's shares are as our DFT code divides it among the atoms, and another division would give other shares.", "caution": "Some of these results are doubtful; see the notes after them.", "zero_of_the_shifts": "The blank only adds HfO₂ to HfO₂, which should shift nothing, yet its vacuum step lies 0.26 ± 0.05 V from that of the stack with no layer, for an unknown cause. So the zero of these shifts is unsure by about that much, and those from the blank were mostly more negative than the measured ones.", "threshold_shift_of_all_cells_V": {"mean": -0.536, "standard_error": 0.059, "cells": 127, "mean_from_the_stack_with_no_layer": -0.267}, "r2SCAN": {"vacuum_step_hafnia_less_silica_eV": -1.804, "slab_gap_eV": 3.92, "highest_filled_state_shares": {"O": 0.91, "Si": 0.03, "Hf": 0.0, "Pm": 0.0, "Ac": 0.06}, "lowest_empty_state_shares": {"O": 0.4, "Si": 0.0, "Hf": 0.6, "Pm": 0.0, "Ac": 0.0}, "threshold_shift_V": 0.633, "largest_force_left_eV_per_angstrom": 0.245, "dopants": {"Ac": {"effective_coordination_number": 5.72, "oxygen_bond_angstrom": 2.533, "share_of_its_oxygens_on_Si": 0.4, "share_of_its_oxygens_on_Hf": 0.63}, "Pm": {"effective_coordination_number": 5.12, "oxygen_bond_angstrom": 2.39, "share_of_its_oxygens_on_Si": 0.89, "share_of_its_oxygens_on_Hf": 0.11}}, "Si_O_Si_bridges": 40, "oxygens_on_one_Si": 16, "O_O_bonds": 0}, "structure_from_the_learned_potentials": {"cell_angstrom": [10.5, 10.5, 30.0], "elements": "O O O O O Si Si O O O O O O O Si O O Si O O O Si Si Si Si O O Si O O O Si O Si O O O O O O O Si O O O Si O Si O O Si Si O O Si O Si O O Si Si O O O Si O Si O O Si O Si Hf Hf Hf Hf Hf O O O O Hf O O Hf O Hf Hf Hf O O O O Hf O Hf O O O O O O O O O O O O O O O Hf Hf O Hf O Hf O O O Hf O Hf O O O O Hf O Hf O Hf Hf Hf O O O O O O O O O Hf O O Pm O Ac O Ac O Pm O O O O Ac O Ac Ac O O Ac", "tags": "11101111001111100001111010001011000001101101100001000001001011000110000121212121212221212211122211122221221121121221221211112211111121221221221111111111111111111111", "positions_angstrom": [[1.048, 6.095, 13.859], [2.742, 10.212, 10.549], [2.187, 4.752, 10.174], [6.349, 4.383, 5.883], [6.851, 8.973, 9.433], [3.256, 3.533, 14.921], [0.533, 4.642, 14.352], [4.158, 4.687, 15.55], [3.03, 7.819, 6.235], [0.044, 4.913, 8.614], [10.494, 0.506, 9.808], [9.749, 1.649, 12.084], [7.973, 0.61, 10.534], [7.487, 6.115, 11.67], [1.267, 7.778, 14.125], [4.617, 9.996, 6.404], [5.6, 1.878, 5.889], [1.66, 4.864, 8.67], [2.139, 3.711, 7.638], [3.502, 2.15, 15.733], [5.274, 4.685, 11.251], [8.087, 4.037, 15.259], [2.608, 9.898, 8.955], [7.954, 4.515, 6.147], [6.055, 6.114, 10.962], [3.749, 8.804, 8.584], [10.024, 2.492, 7.569], [2.183, 3.877, 6.017], [4.099, 2.106, 10.287], [4.959, 3.397, 7.963], [9.191, 1.136, 18.892], [9.375, 1.443, 10.504], [3.728, 3.622, 5.587], [8.817, 10.15, 6.284], [9.662, 0.844, 5.552], [1.021, 2.878, 5.421], [1.15, 9.013, 8.582], [1.878, 1.81, 11.843], [6.286, 6.449, 9.377], [2.187, 6.271, 8.075], [0.521, 1.434, 14.264], [3.211, 1.089, 11.291], [5.723, 0.973, 8.362], [9.303, 8.763, 10.179], [1.243, 8.041, 15.738], [6.803, 7.678, 8.434], [1.872, 5.429, 5.608], [10.202, 9.527, 9.066], [5.679, 7.827, 7.265], [2.705, 7.929, 13.4], [5.149, 3.364, 6.335], [10.038, 2.383, 5.941], [9.385, 9.998, 7.785], [8.171, 4.303, 7.763], [5.798, 0.552, 6.78], [3.076, 0.891, 8.298], [9.48, 3.697, 8.511], [8.848, 3.365, 5.401], [9.536, 4.875, 14.948], [4.233, 8.568, 7.07], [7.844, 9.458, 10.617], [9.156, 2.94, 9.916], [7.244, 10.468, 6.4], [8.555, 5.945, 5.631], [9.135, 7.288, 6.35], [4.296, 0.784, 12.427], [4.4, 1.918, 8.685], [8.223, 7.359, 7.709], [0.26, 7.228, 6.528], [1.817, 6.752, 6.563], [8.934, 8.699, 5.549], [0.649, 2.119, 12.841], [1.08, 1.282, 24.163], [5.064, 4.56, 20.416], [3.675, 3.032, 23.078], [0.1, 8.096, 20.391], [8.923, 6.532, 23.054], [3.792, 1.191, 18.817], [2.558, 4.781, 22.782], [4.31, 6.606, 20.703], [7.803, 4.783, 22.77], [2.683, 10.03, 19.209], [5.045, 3.036, 24.551], [7.488, 10.026, 24.588], [6.34, 1.28, 24.174], [9.426, 6.474, 20.854], [3.676, 6.534, 23.075], [0.378, 9.158, 17.13], [8.921, 10.032, 23.054], [2.232, 3.03, 24.599], [7.448, 9.132, 12.135], [6.288, 5.178, 18.953], [5.668, 2.868, 17.335], [6.34, 4.782, 24.171], [10.29, 3.032, 24.53], [1.084, 4.779, 24.164], [4.17, 8.599, 18.966], [3.914, 10.073, 20.972], [1.66, 8.223, 18.66], [5.085, 1.288, 22.592], [5.085, 8.282, 22.591], [7.489, 6.532, 24.585], [2.23, 6.532, 24.591], [6.434, 10.407, 20.431], [7.804, 8.281, 22.767], [10.332, 1.285, 22.573], [9.248, 9.69, 16.228], [9.235, 3.084, 20.916], [10.333, 8.286, 22.575], [6.7, 0.104, 17.568], [8.539, 2.679, 16.015], [6.341, 8.279, 24.169], [3.136, 6.735, 18.983], [7.488, 3.033, 24.587], [1.084, 8.283, 24.162], [3.633, 4.656, 18.819], [3.673, 10.035, 23.074], [5.044, 10.035, 24.546], [6.28, 1.2, 14.567], [2.229, 10.032, 24.595], [5.319, 1.101, 16.272], [1.448, 6.298, 20.231], [5.019, 1.42, 20.471], [1.429, 0.28, 17.712], [10.291, 6.533, 24.529], [5.044, 6.534, 24.551], [4.284, 6.633, 17.326], [5.442, 8.586, 20.533], [6.907, 8.191, 19.277], [5.318, 4.817, 17.172], [1.182, 2.718, 20.077], [0.112, 4.726, 20.428], [8.921, 3.033, 23.055], [10.374, 1.279, 20.523], [2.557, 1.284, 22.78], [10.332, 4.78, 22.577], [9.12, 9.916, 20.925], [2.559, 8.286, 22.781], [5.083, 4.787, 22.592], [1.156, 10.076, 20.49], [10.288, 10.038, 24.528], [7.804, 1.281, 22.776], [3.846, 3.025, 21.004], [7.989, 9.966, 19.128], [6.304, 2.916, 20.271], [7.205, 5.007, 16.26], [3.11, 5.608, 11.979], [10.452, 8.455, 13.491], [8.762, 0.652, 14.548], [7.373, 3.812, 13.844], [6.022, 8.236, 16.873], [4.968, 7.148, 11.674], [5.724, 2.818, 12.579], [0.546, 3.757, 12.992], [10.26, 4.39, 18.539], [9.604, 8.627, 18.698], [3.556, 3.585, 13.333], [8.046, 3.308, 18.503], [6.656, 8.02, 14.612], [1.964, 2.795, 17.841], [4.916, 9.044, 13.288], [4.591, 9.791, 15.856], [1.655, 3.963, 15.349], [8.442, 7.128, 13.43]]}, "structure_after_r2SCAN": {"cell_angstrom": [10.5, 10.5, 30.0], "elements": "O O O O O Si Si O O O O O O O Si O O Si O O O Si Si Si Si O O Si O O O Si O Si O O O O O O O Si O O O Si O Si O O Si Si O O Si O Si O O Si Si O O O Si O Si O O Si O Si Hf Hf Hf Hf Hf O O O O Hf O O Hf O Hf Hf Hf O O O O Hf O Hf O O O O O O O O O O O O O O O Hf Hf O Hf O Hf O O O Hf O Hf O O O O Hf O Hf O Hf Hf Hf O O O O O O O O O Hf O O Pm O Ac O Ac O Pm O O O O Ac O Ac Ac O O Ac", "tags": "11101111001111100001111010001011000001101101100001000001001011000110000121212121212221212211122211122221221121121221221211112211111121221221221111111111111111111111", "positions_angstrom": [[1.529, 5.814, 13.684], [2.814, 10.149, 10.536], [2.262, 4.765, 10.151], [6.349, 4.383, 5.883], [6.859, 9.002, 9.373], [3.608, 3.309, 14.749], [0.874, 4.432, 14.223], [4.448, 4.422, 15.522], [3.03, 7.819, 6.235], [0.044, 4.913, 8.614], [10.525, 0.504, 9.772], [9.844, 1.498, 12.073], [7.997, 0.621, 10.492], [7.922, 5.865, 11.232], [1.665, 7.512, 13.88], [4.617, 9.996, 6.404], [5.6, 1.878, 5.889], [1.66, 4.864, 8.67], [2.139, 3.711, 7.638], [3.918, 1.9, 15.498], [5.594, 4.459, 11.113], [8.43, 3.917, 14.968], [2.608, 9.897, 8.951], [7.954, 4.515, 6.147], [6.369, 5.89, 10.864], [3.749, 8.804, 8.584], [10.024, 2.492, 7.569], [2.183, 3.877, 6.017], [4.152, 2.068, 10.289], [4.959, 3.397, 7.963], [9.937, 1.013, 18.681], [9.422, 1.429, 10.504], [3.728, 3.622, 5.587], [8.817, 10.15, 6.284], [9.662, 0.844, 5.552], [1.021, 2.878, 5.421], [1.15, 9.013, 8.582], [2.059, 1.623, 11.93], [6.266, 6.433, 9.317], [2.187, 6.271, 8.075], [0.673, 1.066, 14.219], [3.375, 0.977, 11.297], [5.723, 0.973, 8.362], [9.312, 8.75, 10.158], [1.763, 7.867, 15.473], [6.803, 7.678, 8.434], [1.872, 5.429, 5.608], [10.202, 9.527, 9.066], [5.679, 7.827, 7.265], [3.056, 7.671, 13.078], [5.149, 3.364, 6.335], [10.038, 2.383, 5.941], [9.385, 9.998, 7.785], [8.171, 4.303, 7.763], [5.798, 0.552, 6.78], [3.072, 0.895, 8.293], [9.48, 3.697, 8.511], [8.848, 3.365, 5.401], [9.883, 4.799, 14.78], [4.233, 8.568, 7.07], [7.858, 9.469, 10.552], [9.197, 2.927, 9.924], [7.244, 10.468, 6.4], [8.555, 5.945, 5.631], [9.135, 7.288, 6.35], [4.574, 0.637, 12.308], [4.398, 1.917, 8.686], [8.223, 7.359, 7.709], [0.26, 7.228, 6.528], [1.817, 6.752, 6.563], [8.934, 8.699, 5.549], [0.763, 1.854, 12.854], [1.946, 1.056, 23.945], [5.822, 4.349, 20.199], [4.54, 2.807, 22.86], [0.914, 7.83, 20.223], [9.788, 6.307, 22.836], [4.621, 0.921, 18.545], [3.424, 4.555, 22.564], [5.091, 6.372, 20.564], [8.669, 4.558, 22.552], [3.494, 9.802, 19.005], [5.911, 2.811, 24.333], [8.353, 9.801, 24.37], [7.205, 1.055, 23.956], [10.206, 6.255, 20.699], [4.541, 6.308, 22.857], [1.14, 8.936, 16.998], [9.786, 9.806, 22.836], [3.097, 2.804, 24.381], [7.498, 9.065, 12.04], [6.945, 5.001, 18.687], [6.194, 2.669, 17.153], [7.206, 4.556, 23.953], [11.155, 2.806, 24.312], [1.95, 4.554, 23.947], [4.992, 8.349, 18.818], [4.765, 9.872, 20.762], [2.472, 8.023, 18.439], [5.95, 1.063, 22.374], [5.951, 8.057, 22.373], [8.354, 6.307, 24.368], [3.096, 6.307, 24.373], [7.258, 10.236, 20.019], [8.67, 8.056, 22.549], [11.197, 1.06, 22.355], [9.821, 9.573, 16.591], [10.02, 2.868, 20.725], [11.198, 8.06, 22.357], [7.387, -0.046, 17.172], [8.854, 2.556, 15.719], [7.207, 8.054, 23.952], [3.891, 6.523, 18.85], [8.354, 2.808, 24.37], [1.949, 8.058, 23.944], [4.318, 4.45, 18.692], [4.539, 9.81, 22.856], [5.91, 9.81, 24.328], [6.571, 1.036, 14.369], [3.095, 9.807, 24.377], [5.771, 0.888, 16.166], [2.198, 6.083, 20.04], [5.845, 1.202, 20.214], [2.163, 0.072, 17.59], [11.156, 6.308, 24.311], [5.91, 6.308, 24.333], [4.842, 6.43, 17.11], [6.337, 8.42, 20.296], [7.746, 8.006, 18.992], [5.81, 4.588, 16.972], [1.954, 2.536, 19.946], [0.906, 4.422, 20.214], [9.787, 2.807, 22.837], [11.118, 1.031, 20.3], [3.422, 1.059, 22.562], [11.198, 4.555, 22.359], [9.932, 9.734, 20.678], [3.425, 8.06, 22.563], [5.948, 4.561, 22.374], [1.994, 9.884, 20.306], [11.154, 9.812, 24.31], [8.669, 1.056, 22.558], [4.662, 2.777, 20.799], [8.879, 9.751, 18.637], [7.094, 2.724, 20.017], [7.583, 4.926, 15.976], [3.499, 5.455, 11.868], [10.801, 8.148, 13.326], [8.944, 0.173, 14.616], [7.652, 3.781, 13.578], [6.656, 7.98, 16.718], [5.43, 6.851, 11.841], [6.016, 2.628, 12.452], [0.706, 3.487, 12.948], [11.028, 4.161, 18.322], [10.449, 8.31, 18.571], [3.943, 3.468, 13.181], [8.713, 3.165, 18.191], [7.463, 8.265, 14.546], [2.61, 2.604, 17.648], [5.258, 8.97, 13.3], [5.047, 9.556, 15.829], [1.998, 3.688, 15.18], [8.755, 6.915, 13.065]]}, "notes_on_the_results": {"known_limit": "Where our DFT code holds a lanthanide's 4f shell in the core, it uses pslibrary's PAW files with an added f projector. That projector was set by agreement with VASP, so a repeat in VASP isn't wholly independent. "}, "run_times": ["melt and quench of 2 cells with the learned potential PET-MAD, 64 runs (164 atoms): 2,032 to 6,404 s each on 4 vCPUs (AMD EPYC, Intel Xeon).", "r²SCAN relaxation in our DFT code, 127 runs (164 atoms): 385 to 2,608 s each on 16 vCPUs (AMD EPYC, Intel Xeon).", "HSE06 single point in our DFT code, 4 runs (164 atoms): 927 to 1,540 s each on 16 vCPUs (AMD EPYC)."]}